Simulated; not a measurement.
{"formula": "K2Zr(IO3)6", "space_group": "R-3", "property": "Seebeck coefficient against doping and temperature", "of": {"carriers": "electrons"}, "method": {"name": "Boltzmann equation at a constant relaxation time, on r²SCAN's bands with spin–orbit coupling", "program": "The DFT code and BoltzTraP2 26.3.1", "known_error": "In our only tests with gaps over 1 eV in r²SCAN, on three oxides and TiCoSb, whose gaps reach 2.2 eV, it fell short of all 14 measured coefficients, typically by a third."}, "notes": ["BoltzTraP2 interpolated the bands from 60 k-points that symmetry leaves distinct, and misses further points near the edges by about 3 meV.", "Each mass is that of one parabolic band with as many electrons and the same conductivity or Seebeck coefficient.", "The values without an axis are for grains of all orientations side by side.", "While one sign of carrier conducts, the coefficient depends on how the relaxation time changes with energy, and not on its length. The second set of values has scattering in proportion to the density of states, which in doped crystals missed measurements by more, nearly always falling short, and sometimes had the wrong sign.", "The highest power factor is sought among the dopings of 10¹⁷ to 10²¹ per cm³ that give the coefficient the carriers' own sign, and leave the Fermi level within 0.5 eV of the gap.", "Doping only moves the Fermi level in the static crystal's bands, which is crude at 10²¹ per cm³. Phonon drag and polarons are left out, and whether the crystal can be so doped or so heated isn't calculated.", "The remaining notes are on the crystal's structure and ground state.", "The gap in r²SCAN is typically 20 to 30% too narrow, by our tests."], "structure": {"cell": {"a": 11.453, "c": 11.488}, "sites": [["K", "6c", 0, 0, 0.3277], ["Zr", "3a", 0, 0, 0], ["I", "18f", 0.0094, 0.3936, 0.7814], ["O", "18f", 0.0498, 0.5772, 0.3555], ["O", "18f", 0.0538, 0.1625, 0.1115], ["O", "18f", 0.0738, 0.552, 0.1166]], "relaxed_in": "r²SCAN", "starting_structure": "a calculated one from the Materials Cloud three-dimensional crystals database, as copied in the data set Massive Atomic Diversity"}, "values": {"net_doping_per_cm3": [1e+18, 1e+19, 1e+20, 1e+21], "seebeck_coefficient_microvolt_per_K": {"300 K": [-691, -492, -293, -92], "600 K": [-735, -537, -338, -137], "900 K": [-765, -566, -368, -169]}, "seebeck_coefficient_with_scattering_by_density_of_states_microvolt_per_K": {"300 K": [-677, -479, -281, -84], "600 K": [-727, -528, -330, -130], "900 K": [-759, -561, -363, -165]}, "seebeck_coefficient_by_axis_microvolt_per_K": {"a": {"300 K": [-702, -503, -304, -100], "600 K": [-742, -543, -344, -142], "900 K": [-769, -570, -372, -172]}, "c": {"300 K": [-664, -465, -267, -69], "600 K": [-714, -516, -317, -118], "900 K": [-750, -552, -354, -158]}}, "conductivity_over_relaxation_time_1e18_per_ohm_m_s": {"300 K": [0.0086, 0.086, 0.85, 7.3], "600 K": [0.0065, 0.065, 0.64, 5.5], "900 K": [0.0051, 0.051, 0.5, 4.5]}, "conductivity_over_relaxation_time_by_axis_1e18_per_ohm_m_s": {"a": {"300 K": [0.0091, 0.091, 0.91, 8.4], "600 K": [0.0074, 0.074, 0.73, 6.5], "900 K": [0.006, 0.06, 0.59, 5.3]}, "c": {"300 K": [0.0076, 0.075, 0.73, 5.1], "600 K": [0.0047, 0.047, 0.46, 3.6], "900 K": [0.0034, 0.034, 0.33, 2.8]}}, "fermi_level_above_the_conduction_band_bottom_eV": {"300 K": [-0.16, -0.1, -0.04, 0.05], "600 K": [-0.36, -0.24, -0.12, 0.02], "900 K": [-0.57, -0.39, -0.21, -0.01]}, "conductivity_mass_in_electron_masses": {"300 K": [3.3, 3.3, 3.3, 3.9], "600 K": [4.3, 4.3, 4.4, 5.1], "900 K": [5.5, 5.5, 5.6, 6.3]}, "seebeck_mass_in_electron_masses": {"300 K": [4.6, 4.6, 4.5, 3.3], "600 K": [3.2, 3.2, 3.2, 2.7], "900 K": [2.7, 2.7, 2.7, 2.4]}, "highest_power_factor_over_relaxation_time_1e10_W_per_m_K2_s": {"300 K": 9.7, "600 K": 12, "900 K": 13}, "doping_at_that_power_factor_per_cm3": {"300 K": 3e+20, "600 K": 5e+20, "900 K": 8e+20}, "seebeck_coefficient_at_that_power_factor_microvolt_per_K": {"300 K": -186, "600 K": -194, "900 K": -192}, "gap_of_these_bands_eV": 3.81}, "ground_state": {"method": "r²SCAN", "program": "dft", "energy_above_hull_meV_per_atom": 0, "magnetic_order": "none"}, "notes_on_the_results": {"notes": ["The bands have a gap of 3.81 eV, against a gap of 3.86 eV without spin–orbit coupling.", "Within 0.3 eV of their bottom, the conduction bands have minima at the zone-boundary point k = (0, 1, 0.5) (one valley), at the zone-boundary point k = (0, 1, 0.5) (one valley, 0.08 eV higher) and at the zone-boundary point k = (0, 1, 0.5) (one valley, 0.21 eV higher). Here k is in the reciprocal axes of the conventional cell. Valleys with a barrier of under 15 meV between them count as one."]}, "run_times": {"this_property": ["r²SCAN+SOC single point with band energies, 2 runs (27 atoms, 3×3×3 k-mesh): 21 s (bands at 19 k-points) and 90 s (bands at 81 k-points) on 16 vCPUs (Intel Xeon).", "BoltzTraP2, band interpolation and Boltzmann transport (27 atoms, 24 bands, 60 irreducible k-points): 5 s on 4 vCPUs (Intel Xeon).", "BoltzTraP2, band interpolation and search for valleys (27 atoms, 24 bands, 60 irreducible k-points): 2 s on 4 vCPUs (Intel Xeon).", "Together these used 30 vCPU-minutes."]}}